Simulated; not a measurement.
{"property": "core-level binding energies and their shifts (XPS)", "surface": "α-cristobalite SiO₂(101) with 4.9 single silanols per nm²", "species": "What this step leaves on the surface.", "step": "Oxidant's insertion, on α-cristobalite SiO₂(101) with 4.9 single silanols per nm²: first SiMe₂Cl₂ binds at O–H and loses Cl as HCl; and in this step O₃ enters the grafted atom's bond to Me", "equation": "O–SiMe₂Cl* + O₃ → O–SiMeCl(OOOMe)*", "notation": "A star marks what is bound to the surface. The atoms before a grafted atom count the surface's hydrogens that its ligands have taken, and it may be bonded to more. Me is methyl.", "molecules": ["SiMe₂Cl₂, dichlorodimethylsilane", "O₃, ozone"], "structure_from": "r²SCAN+rVV10 in our DFT code relaxed it, after a search with a learned potential. In that functional the step's energy is -2.92 eV, where a negative one is downhill. That doesn't show that the step occurs, and the product may have lower forms.", "series": ["Core levels after a step on α-cristobalite SiO₂(101) with 4.9 single silanols per nm²: first SiCl₂L₂ binds at O–H and loses Cl as HCl; and in this step O₃ enters the grafted atom's bond to L, changing the ligand L", "Core levels after a step on α-cristobalite SiO₂(101) with 4.9 single silanols per nm²: first a precursor of Si binds at O–H and loses Cl as HCl; and in this step O₃ enters the grafted atom's bond to Me, changing the rest of the precursor"], "slab": "The slab was cut from the bulk crystal, with two sheets of tetrahedra. Its lowest layers are held at the bulk's places, and their cut bonds are capped with H. Its top was annealed with the learned potential PET-MAD-S 1.6, and r²SCAN+rVV10 then chose among several forms. Here its cell has 67 O, 33 Si, 21 H, 2 C and Cl in all, on 1.63 nm², which makes 0.61 of the added species per nm².", "definition": "A binding energy is the energy that takes one electron out of that atom's core shell, with the other electrons relaxed and the nuclei held, as in the main line of an X-ray photoelectron spectrum (XPS). It counts from the clean face's vacuum level, with the substrate's own lines held where they are on the clean face, as spectra are aligned in practice. A measured spectrum counts from the sample's Fermi level, and so lies several eV lower, so it's the distances between the lines here, the substrate's included, that compare with one. A shift is this line less the other, so that a positive one is a higher binding energy. Its initial-state part is the change in the depth of the shell's Kohn–Sham level without a hole, and its final-state part is the rest, which is negative where the hole is better screened. Satellites, multiplets and vibrations are left out.", "method": "Plane-wave PAW DFT in VASP 6.6.1, in r²SCAN, HSE06 and PBEsol, all on that one structure, with a cutoff of 450 eV, real-space projectors, Gaussian smearing of 0.05 eV, the Γ point, and the Coulomb kernel cut off across the vacuum. The PAW files are O, Si_GW, H, C and Cl_GW. Each energy is the difference of two self-consistent total energies, with and without the hole (ΔSCF). The hole is spherical and has no spin, and the rest of the core is frozen. The runs have no spin. The electron leaves the slab. Our own classical correction turns the thin slab, with a hole in every cell, into a thick solid with one hole. It treats the hole as a charge in a layered dielectric (after Komsa and Pasquarello, Phys. Rev. Lett. 110, 095505, 2013), whose permittivity is the slab's own answer to a field in r²SCAN. With a hole the bands' fillings are held, with few or no empty bands, so VASP's warnings of too few bands and of their order are expected. The energy is minimised until a step gains under 3 meV, or for at most 16 steps (twice, if those still gain over 30), in PBEsol from the ground state's orbitals, and then in each other functional from the last one's. That aims at the state which grows out of the ground state, though where the hole pulls an empty level down, electrons can drift into it. Charges are Bader's, from critic2, and count the hole's own. They're only a rough guide to a shift, since a hole makes its atom's basin swell, and the border between two atoms of one element moves easily. So a species' gain of Bader electrons overstates what the hole draws from the slab, most of all where its atom is bonded to the surface. A bond here is a distance within about 0.4 Å of the sum of two covalent radii. For H that is 0.3 Å, so a line's fragment may be named without an H that bridges to the surface.", "scale": "The calculation gives only differences, so each functional is made to match one measured line of each element, which no shift depends on: Si 2p3/2 at 107.1 eV in SiH4 gas (our estimate from the 107.3 eV that Ozaki et al., 2016 give for Si 2p, which we take for the doublet's centre); Cl 2p3/2 at 207.39 eV in HCl gas (as given by Beach, 1985); O 1s at 539.9 eV in H2O gas (as given by Ozaki et al., 2016); C 1s at 290.84 eV in CH4 gas (as given by Wang and Chong, 2025).", "known_errors": "Our lab check was on OH, water and small molecules on oxides, half of them on TiO₂. r²SCAN missed 14 measured shifts between two lines of one element in one sample by 0.30 eV on average, or 11% of their mean size (HSE06 by 0.31 eV and PBEsol by 0.29 eV), and by 1.1 at most, and had the right sign in 14 of the 14 of 0.2 eV or more. It missed 4 distances between lines of unlike elements by 0.34 eV on average, or 0.16% (HSE06 by 0.26 eV and PBEsol by 0.53 eV), and by 0.5 at most. That met our own marks. It had no case like this one, with such a species on this sort of substrate, so these values' errors may be larger. On the molecules by which we chose the PAW files, r²SCAN's shifts differed on average from those of all-electron PySCF, whose whole core relaxes, by 0.18 eV for Si (7%; 6 molecules; 0.11 eV in the final-state part alone), 0.09 eV for Cl (3%; 7 molecules; 0.03 eV in the final-state part alone), 0.03 eV for O (2%; 8 molecules; 0.05 eV in the final-state part alone) and 0.05 eV for C (1%; 10 molecules; 0.03 eV in the final-state part alone). In tests on a few insulators and semiconductors, a line moved by 0.03 eV on average and 0.16 at most with the holes twice as far apart, at the same coverage (21 holes, in PBEsol); by 0.03 eV on average and 0.10 at most with a thicker slab (9 holes, in PBEsol); by 0.01 eV on average and 0.08 at most with a finer k-mesh (15 holes, in PBEsol); by 0.03 eV on average and 0.13 at most with a cutoff of 600 eV and exact projectors (9 holes, in r²SCAN). Between our thin slabs of one compound, the distance of the substrate's own lines from each other varies by up to about 0.4 eV (0.7 in SrTiO₃). No shift of a surface species from a free molecule was checked against measurements, and such a one also has the error of the face's vacuum level. The lines are for this coverage, and include the field of the species in the other cells. In three PBEsol tests outside metals, a quarter of the coverage moved a line by 0.14 to 0.37 eV, or 14 to 27% of the species' change to the vacuum level. A line also depends on its structure: bonds 0.02 Å shorter moved one molecule's Hf 4f by 0.22 eV.", "substrate": {"about": "Its own lines are of a hole on one atom near the clean slab's middle, which is only 4 Å under its outermost atoms, moved by their initial-state shifts to the mean of that element's atoms there.", "binding_energy_eV": {"Si 2p3/2": {"r²SCAN": 108.64, "HSE06": 108.69, "PBEsol": 108.4}, "O 1s": {"r²SCAN": 537.97, "HSE06": 537.95, "PBEsol": 537.94}}, "electronic_permittivity_in_the_slab's_middle_in_r²SCAN": 2.2, "change_of_the_vacuum_level_from_the_clean_face's_in_r²SCAN_eV": -0.19}, "lines": [{"line": "Si 2p3/2", "atom": "Si1", "which_is": "Si in C2H6ClO3Si, bonded to O, C and Cl, and to O of the surface", "atoms_like_it_with_itself": 1, "bond_lengths_ang": {"O": [1.68], "C": [1.83], "Cl": [2.04], "surface O": [1.62]}, "height_over_the_clean_face's_outermost_heavy_atom_ang": 1.3, "binding_energy_eV": {"r²SCAN": 108.2, "HSE06": 108.29, "PBEsol": 108.0}, "shifts": [{"from": "the substrate's own line", "eV": {"r²SCAN": -0.45, "HSE06": -0.41, "PBEsol": -0.4}, "initial-state_part_in_r²SCAN_eV": -0.21, "final-state_part_in_r²SCAN_eV": -0.24}, {"from": "free SiMe2Cl2's Si bonded to 2 C and 2 Cl", "eV": {"r²SCAN": 0.14, "HSE06": 0.17, "PBEsol": 0.02}, "initial-state_part_in_r²SCAN_eV": 0.58, "final-state_part_in_r²SCAN_eV": -0.44}], "in_r²SCAN": {"bader_charge_without_and_with_the_hole_e": [3.02, 2.7], "species'_gain_of_bader_electrons_with_the_hole": 0.21, "correction_for_the_hole's_images_already_included_eV": 2.2}}, {"line": "Cl 2p3/2", "atom": "Cl2", "which_is": "Cl in C2H6ClO3Si, bonded to Si", "atoms_like_it_with_itself": 1, "bond_lengths_ang": {"Si": [2.04]}, "height_over_the_clean_face's_outermost_heavy_atom_ang": 1.5, "binding_energy_eV": {"r²SCAN": 205.58, "HSE06": 205.59, "PBEsol": 205.53}, "shifts": [{"from": "free SiMe2Cl2's Cl bonded to Si", "eV": {"r²SCAN": -0.24, "HSE06": -0.22, "PBEsol": -0.29}, "initial-state_part_in_r²SCAN_eV": 0.4, "final-state_part_in_r²SCAN_eV": -0.64}], "in_r²SCAN": {"bader_charge_without_and_with_the_hole_e": [-0.75, 0.04], "species'_gain_of_bader_electrons_with_the_hole": 0.08, "correction_for_the_hole's_images_already_included_eV": 2.21}}, {"line": "O 1s", "atom": "O3", "which_is": "O in C2H6ClO3Si, bonded to O and C", "atoms_like_it_with_itself": 1, "bond_lengths_ang": {"O": [1.42], "C": [1.43]}, "hydrogen_bonds": ["accepted from O, 1.76 Å from the H"], "height_over_the_clean_face's_outermost_heavy_atom_ang": 1.5, "doubt": "Its energy was slow to settle, probably as electrons drifted into a level that the hole pulls down. So every functional's value may include some or all of that transfer, and a measured line may be split, or lie higher. ", "binding_energy_eV": {"r²SCAN": 540.01, "HSE06": 540.1, "PBEsol": 540.05}, "shifts": [{"from": "the substrate's own line", "eV": {"r²SCAN": 2.03, "HSE06": 2.15, "PBEsol": 2.11}, "initial-state_part_in_r²SCAN_eV": 2.34, "final-state_part_in_r²SCAN_eV": -0.31}, {"from": "free O3's O bonded to O", "eV": {"r²SCAN": -1.74, "HSE06": -1.65, "PBEsol": -1.73}, "initial-state_part_in_r²SCAN_eV": -0.24, "final-state_part_in_r²SCAN_eV": -1.5}], "in_r²SCAN": {"bader_charge_without_and_with_the_hole_e": [-0.57, -0.32], "species'_gain_of_bader_electrons_with_the_hole": 0.08, "correction_for_the_hole's_images_already_included_eV": 2.26}}, {"line": "C 1s", "atom": "C4", "which_is": "C in C2H6ClO3Si, bonded to 3 H and Si", "atoms_like_it_with_itself": 1, "bond_lengths_ang": {"H": [1.09, 1.09, 1.09], "Si": [1.83]}, "height_over_the_clean_face's_outermost_heavy_atom_ang": 1.6, "binding_energy_eV": {"r²SCAN": 290.1, "HSE06": 290.16, "PBEsol": 290.1}, "shifts": [{"from": "free SiMe2Cl2's C bonded to 3 H and Si", "eV": {"r²SCAN": -0.42, "HSE06": -0.39, "PBEsol": -0.47}, "initial-state_part_in_r²SCAN_eV": 0.17, "final-state_part_in_r²SCAN_eV": -0.59}], "in_r²SCAN": {"bader_charge_without_and_with_the_hole_e": [-0.8, -1.45], "species'_gain_of_bader_electrons_with_the_hole": 0.08, "correction_for_the_hole's_images_already_included_eV": 2.23}}, {"line": "O 1s", "atom": "O5", "which_is": "O in C2H6ClO3Si, bonded to O and Si", "atoms_like_it_with_itself": 1, "bond_lengths_ang": {"O": [1.46], "Si": [1.68]}, "height_over_the_clean_face's_outermost_heavy_atom_ang": 2.3, "doubt": "Its energy was slow to settle, probably as electrons drifted into a level that the hole pulls down. So every functional's value may include some or all of that transfer, and a measured line may be split, or lie higher. ", "binding_energy_eV": {"r²SCAN": 538.8, "HSE06": 538.95, "PBEsol": 538.76}, "shifts": [{"from": "the substrate's own line", "eV": {"r²SCAN": 0.82, "HSE06": 1.0, "PBEsol": 0.82}, "initial-state_part_in_r²SCAN_eV": 1.36, "final-state_part_in_r²SCAN_eV": -0.54}, {"from": "free O3's O bonded to O", "eV": {"r²SCAN": -2.95, "HSE06": -2.8, "PBEsol": -3.02}, "initial-state_part_in_r²SCAN_eV": -1.23, "final-state_part_in_r²SCAN_eV": -1.72}], "in_r²SCAN": {"bader_charge_without_and_with_the_hole_e": [-0.8, -0.46], "species'_gain_of_bader_electrons_with_the_hole": 0.09, "correction_for_the_hole's_images_already_included_eV": 2.26}}, {"line": "O 1s", "atom": "O6", "which_is": "O in C2H6ClO3Si, bonded to 2 O", "atoms_like_it_with_itself": 1, "bond_lengths_ang": {"O": [1.42, 1.46]}, "height_over_the_clean_face's_outermost_heavy_atom_ang": 2.3, "doubt": "Its energy was slow to settle, probably as electrons drifted into a level that the hole pulls down. So every functional's value may include some or all of that transfer, and a measured line may be split, or lie higher. ", "binding_energy_eV": {"r²SCAN": 540.93, "HSE06": 541.08, "PBEsol": 540.92}, "shifts": [{"from": "the substrate's own line", "eV": {"r²SCAN": 2.96, "HSE06": 3.13, "PBEsol": 2.98}, "initial-state_part_in_r²SCAN_eV": 3.45, "final-state_part_in_r²SCAN_eV": -0.49}, {"from": "free O3's O bonded to 2 O", "eV": {"r²SCAN": -6.37, "HSE06": -6.44, "PBEsol": -6.33}, "initial-state_part_in_r²SCAN_eV": -4.15, "final-state_part_in_r²SCAN_eV": -2.22}], "in_r²SCAN": {"bader_charge_without_and_with_the_hole_e": [-0.07, 0.01], "species'_gain_of_bader_electrons_with_the_hole": 0.08, "correction_for_the_hole's_images_already_included_eV": 2.26}}, {"line": "C 1s", "atom": "C7", "which_is": "C in C2H6ClO3Si, bonded to 3 H and O", "atoms_like_it_with_itself": 1, "bond_lengths_ang": {"H": [1.09, 1.09, 1.09], "O": [1.43]}, "height_over_the_clean_face's_outermost_heavy_atom_ang": 2.2, "binding_energy_eV": {"r²SCAN": 292.29, "HSE06": 292.35, "PBEsol": 292.21}, "shifts": [{"from": "free SiMe2Cl2's C bonded to 3 H and Si", "eV": {"r²SCAN": 1.77, "HSE06": 1.79, "PBEsol": 1.64}, "initial-state_part_in_r²SCAN_eV": 2.0, "final-state_part_in_r²SCAN_eV": -0.23}], "in_r²SCAN": {"bader_charge_without_and_with_the_hole_e": [0.51, -0.59], "species'_gain_of_bader_electrons_with_the_hole": 0.06, "correction_for_the_hole's_images_already_included_eV": 2.29}}, {"line": "O 1s", "atom": "O8", "which_is": "surface O bonded to Si, and to Si of the species", "atoms_like_it_with_itself": 1, "bond_lengths_ang": {"Si": [1.62], "species Si": [1.62]}, "height_over_the_clean_face's_outermost_heavy_atom_ang": -0.3, "binding_energy_eV": {"r²SCAN": 537.99, "HSE06": 537.96, "PBEsol": 537.95}, "shifts": [{"from": "the substrate's own line", "eV": {"r²SCAN": 0.02, "HSE06": 0.01, "PBEsol": 0.01}, "initial-state_part_in_r²SCAN_eV": 0.11, "final-state_part_in_r²SCAN_eV": -0.09}], "in_r²SCAN": {"bader_charge_without_and_with_the_hole_e": [-1.63, -0.91], "correction_for_the_hole's_images_already_included_eV": 2.08}}], "agreement_of_the_functionals": {"shifts_whose_sign_they_agree_on": 10, "shifts_whose_sign_they_disagree_on": 0, "other_shifts_within_0.1_eV_of_zero_in_one_or_more": 2, "their_mean_span": "0.12 eV, or 7% of the shifts' mean size"}, "clean_face's_top_atoms'_binding_energies_in_r²SCAN_eV": ["O bonded to H and Si, 0.3 Å deep: 538.52", "Si bonded to 4 O, 1.4 Å deep: 108.74", "O bonded to 2 Si, 1.3 Å deep: 538.13", "Si bonded to 4 O, 1.8 Å deep: 108.64", "O bonded to 2 Si, 1.9 Å deep: 538.04", "Si bonded to 4 O, 2.3 Å deep: 108.73", "O bonded to 2 Si, 2.9 Å deep: 537.98", "Si bonded to 4 O, 2.9 Å deep: 108.63"], "structure": {"about": "In Å, with z along the outward normal. The atoms with lines are numbered, and the rest of the species and the slab's nearest atoms follow.", "cell_ang": [[12.857, 0.0, 0.0], [-2.052, 12.692, 0.0], [0.0, 0.0, 22.0]], "atoms": ["Si1 0.00 0.00 0.00", "Cl2 0.26 -2.01 0.25", "O3 1.85 2.63 0.21", "C4 -1.71 0.53 0.39", "O5 1.14 0.59 1.08", "O6 0.91 2.04 1.09", "C7 3.06 2.87 0.93", "O8 0.42 0.43 -1.51", "H 3.71 3.36 0.21", "H 2.86 3.52 1.78", "H 3.50 1.92 1.24", "H -1.85 1.59 0.18", "H -1.95 0.34 1.43", "H -2.43 -0.03 -0.23", "Si 0.34 -0.14 -3.03", "H 0.75 3.65 -0.69", "O 0.91 0.99 -4.02", "O 1.21 -1.49 -3.15", "H -2.08 3.78 -1.28", "O -1.18 -0.55 -3.41", "O -3.67 -0.66 -2.57", "O 4.15 0.83 -1.18", "O 0.08 4.16 -1.19", "O -3.01 3.74 -1.56", "H 3.89 -0.09 -1.15", "Si -2.64 0.11 -3.55", "O -2.48 1.66 -3.14", "O 2.92 2.39 -2.98", "O 5.50 2.58 -2.57", "O 0.07 -3.86 -2.59", "Si 4.26 1.54 -2.63", "Si 1.73 2.39 -4.07"]}, "run_times": ["the ground state of a slab in VASP, in PBEsol and then r²SCAN and then HSE06, with its answer to a field (124 atoms): 1,231 s on 16 vCPUs (AMD EPYC).", "a core hole of a slab in VASP, in PBEsol and then r²SCAN and then HSE06, 8 runs (124 atoms): 655 to 1,089 s each on 16 vCPUs (AMD EPYC, Intel Xeon)."]}